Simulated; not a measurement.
{"formula": "Gd2CoGa8", "space_group": "P4/mmm", "property": "orbital make-up of the electronic states", "method": {"name": "r²SCAN, with Löwdin's projections of the states", "program": "our DFT code", "known_error": "In our tests on 61 crystals, our DFT code and VASP agreed within 0.05 eV on a centre and 1 point on a share nine times in ten, but another choice of orbitals often changes a share by 10 to 60% of itself, and typically moves a centre by 0.1 eV, or by 0.3 for an early metal's d and 0.7 for a metal's p."}, "notes": ["Our DFT code projects the states on free atoms' orbitals, made orthogonal by Löwdin's method, and our own script averages over energy, so counts and shares are approximate.", "A shell's centre is the mean energy of the middle 80% of its filled states, over all its element's atoms, and its marks are the means around their 10% and 90% points. Its count includes its share of the bonds, so a formally empty shell has one too.", "r²SCAN puts Gd's filled 4f states about 3 eV too high, and its empty ones too low.", "Energies are from the Fermi level, and states are counted down to −12 eV, or −17 for Gd 5d, Ga 4s and Ga 4p. A shell may have gaps between its marks, so its centre is a mean and needn't be a level. Weight in a distant band can pull a mark far out, and the centre too.", "Densities of states are of both spins, and are converged to about 5%, except beside narrow peaks and in dips. Those at the Fermi level are averaged over about 0.1 eV, so beside a steep edge they take in its tail.", "The rest of the states lies in shells that aren't named, such as most elements' outer s, or in no orbital, as between the atoms. Most metals' empty p shells aren't projected on, so their neighbours' counts and shares take in part of that weight.", "The d shell of Gd is wide enough to take in part of the neighbours' states, so its weight in the filled states and at the Fermi level can be too high.", "These states are calculated without spin–orbit coupling, which would split Gd 4f.", "The remaining notes are on the crystal's structure and ground state.", "r²SCAN puts the magnetic metals Cr, Fe and Co too low in energy beside many of their compounds, so one that has been made can seem unstable, most of all where that element is among its competing phases.", "r²SCAN can choose the wrong magnetic order in a metal."], "structure": {"cell": {"a": 4.219, "c": 11.08}, "sites": [["Gd", "2g", 0, 0, 0.3047], ["Co", "1a", 0, 0, 0], ["Ga", "2e", 0, 0.5, 0.5], ["Ga", "2h", 0.5, 0.5, 0.3024], ["Ga", "4i", 0, 0.5, 0.1147]], "relaxed_in": "r²SCAN", "starting_structure": "a calculated one from the Materials Project"}, "values": {"filled_shells": {"Gd 5d": {"electrons_per_atom": 2.6, "centre_eV": -2.87, "lower_mark_eV": -7.0, "upper_mark_eV": -0.7}, "Gd 4f": {"electrons_per_atom": 7.0, "centre_eV": -4.96, "lower_mark_eV": -5.0, "upper_mark_eV": -4.9}, "Co 3d": {"electrons_per_atom": 8.0, "centre_eV": -1.76, "lower_mark_eV": -3.3, "upper_mark_eV": -0.8}, "Ga 4s": {"electrons_per_atom": 1.1, "centre_eV": -6.32, "lower_mark_eV": -9.4, "upper_mark_eV": -2.7}, "Ga 4p": {"electrons_per_atom": 1.9, "centre_eV": -3.43, "lower_mark_eV": -8.1, "upper_mark_eV": -0.9}}, "states_at_the_fermi_level_per_eV_per_atom": 0.35, "mean_states_per_eV_per_atom_in_ranges_from_the_fermi_level": {"−1.5 to 0 eV": 0.54, "−0.3 to 0 eV": 0.3, "0 to 0.3 eV": 0.35, "0 to 1.5 eV": 0.41}, "shares_at_the_fermi_level_percent": {"Ga 4p": 42, "Gd 5d": 20, "Co 3d": 18, "Ga 4s": 14, "Gd 4f": 4, "the rest": 3}, "states_at_the_fermi_level_per_eV_per_atom_of_its_element": {"Gd 5d": 0.37, "Gd 4f": 0.07, "Co 3d": 0.67, "Ga 4s": 0.065, "Ga 4p": 0.2}}, "ground_state": {"method": "r²SCAN", "program": "our DFT code", "energy_above_hull_meV_per_atom": 23, "magnetic_order": "antiferromagnetic"}, "notes_on_the_results": {"notes": ["Within 1.5 eV of the Fermi level the density of states, per eV and atom and averaged over about 0.1 eV, is highest (0.98) at −1.45 eV. It stays above half of that from −2.73 to −0.83 eV, which reaches beyond those 1.5 eV. Within 1.5 eV of the Fermi level it is lowest (0.29) at −0.25 eV."]}, "run_times": {"this_property": ["Our DFT code, r²SCAN single point with density of states (22 atoms, 180 k-points, 768-point k-mesh for the density of states, spin-polarised): 2.4 min on 16 vCPUs (AMD EPYC)."]}}